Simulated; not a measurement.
{"material": "Al₃Sc(111) on AlF₃(10−10) (rhombohedral trifluoride structure)", "family": "metal films on oxides and halides", "design": {"metal": "Al3Sc(111)", "substrate": "AlF3(10-10)"}, "interface": "Al₃Sc(111) on AlF₃(10−10) (rhombohedral trifluoride structure)", "metal_structure": "L1₂", "model": "A clean film on a clean face, at 0 K. It is strained to a common cell with at least six of its atoms to a layer, and never to a smaller one or a multiple of that, even where the two lattices match, so it usually meets the face at many different sites. The work of adhesion is the work to part them, or twice the metal's surface energy if that is less. The contact angle follows from it by the Young–Dupré equation.", "method": "r²SCAN+rVV10 with PAW at 450 eV, in the DFT code. The learned potential PET-MAD searched for the face's reconstruction and the film's placing, and DFT relaxed the lowest that it found, with the ceramic's lower half held and the film's outer layers rigid. There is no dipole correction. Each material's crystal and surface energy, and an insulator's band edges, were calculated once beforehand, and aren't among this design's timed runs.", "check_against_measurements": {"summary": "The work of adhesion was compared with published wetting, mostly read at second hand (Harding 1970, Ogino 1973, Li 1992, Gladkikh 2015, and others). Nearly all is of liquid drops, whose works were divided by 0.78, the median ratio of the liquids' measured tensions to the calculated surface energies. On 46 pairs, changes were 0.73 J/m² off, against 0.84 for predicting none, but changes of substrate alone were no better than predicting none, and Fe, Co and Ni on silica came out about 1 J/m² too low. So the least change is supported only for a change of metal. A single contact angle, fitted to all pairs, does better, at 0.60. Pairs that reacted in the laboratory were left out, though some are allowed here, such as Ti on MgO. The angle was not scored, and the height and the barrier are unchecked. Three pairs that were found later, on Y₂O₃ and BaTiO₃, were missed by 0.4 to 0.6 J/m², and leave those figures nearly as they are. Only 16 of the listed crystals were compared, so the rest are unchecked, as are films of Sb, Bi and compounds.", "properties": {"work of adhesion": {"bar": "missed, with an error in a change of 0.73 J/m² where at most 0.45 was allowed, and 73% of signs right where 80% were needed", "least_change_taken_as_resolved": "0.8 J/m²"}}, "failed": {"a work of adhesion's change between two substrates": "an error in a change of 0.68 J/m², against a bar of 0.45 and 0.60 for predicting no change"}}, "warnings": ["To fit the cell, the film is strained by over 7% in one direction, far more than a thick film would hold. The work to part is that strained film's, while the metal's surface energy, which sets the contact angle and caps the work of adhesion, is the unstrained one.", "The film is perfectly ordered, and none of its elements is let gather at a face. Its contact angle is only formal."], "work_of_adhesion_J_per_m2": 0.8, "work_to_part_J_per_m2": 0.8, "work_to_part_before_sides_relax_J_per_m2": 2.19, "work_to_part_by_PET_MAD_J_per_m2": 0.67, "given_back_as_sides_relax_J_per_m2": {"film": 0.12, "ceramic": 1.26}, "contact_angle_degrees": 118, "metal_surface_energy_J_per_m2": 1.5, "ceramic_surface_energy_mean_of_both_faces_J_per_m2": 1.28, "first_layer_above_highest_ceramic_atom_angstrom": 1.78, "first_layer_to_nearest_ceramic_atom": {"Al–F": {"least_angstrom": 1.87, "mean_angstrom": 2.71, "film_atoms": 12, "film_atoms_near_the_least": 4, "near_means_within_angstrom": 0.35}, "Al–Al": {"least_angstrom": 2.67, "mean_angstrom": 3.07, "film_atoms": 12, "film_atoms_near_the_least": 5, "near_means_within_angstrom": 0.35}, "Sc–F": {"least_angstrom": 2.08, "mean_angstrom": 2.13, "film_atoms": 4, "film_atoms_near_the_least": 4, "near_means_within_angstrom": 0.35}, "Sc–Al": {"least_angstrom": 3.13, "mean_angstrom": 3.38, "film_atoms": 4, "film_atoms_near_the_least": 2, "near_means_within_angstrom": 0.35}}, "in_the_top_angstrom_of_a_cell_of_the_bare_face": "2 F", "area_angstrom2": 120.0, "film_principal_strains": [0.0826, -0.039], "angle_as_laid_between_film_shortest_in_plane_bond_and_face_shortest_repeat_degrees": 33.0, "k_mesh": [3, 2, 1], "electron_barrier_with_HSE06_edges_eV": 3.14, "ceramic_HSE06_gap_on_its_mesh_eV": 10.71, "barrier_range_over_the_middle_atoms_eV": 1.37, "barrier_definition": "The bulk's HSE06 conduction edge, lined up on the electrostatic potential at the slab's middle atoms, less the slab's r²SCAN+rVV10 Fermi level. The range is the span of those atoms' line-ups. That span is between single sites of a thin, relaxed slab, and isn't the mean's error. In 173 test designs the innermost atoms alone moved the mean by at most about 0.25 eV.", "bulk_HSE06_and_r2SCAN_edges_seconds_on_16_CPUs": 45, "crystals": ["AlF₃ is indexed in R-3c, with a = 4.802 Å, c = 12.491 Å, as DFT relaxed it. It started from the Crystallography Open Database's entry 1000467, which PET-MAD relaxed first.", "Al₃Sc is indexed in Pm-3m, with a = 4.079 Å, as DFT relaxed it. It started from the Materials Project's entry mp-2121, which PET-MAD relaxed first."], "structure_relaxed_by_PET_MAD": {"cell_angstrom": [[-3.446, 8.964, 0.0], [-11.66, -4.482, 0.0], [0.0, 0.0, 28.544]], "elements": ["F", "F", "F", "F", "F", "F", "Al", "Al", "Al", "Al", "F", "F", "F", "F", "F", "F", "F", "F", "F", "F", "F", "F", "Al", "Al", "Al", "Al", "F", "F", "F", "F", "F", "F", "F", "F", "F", "F", "F", "F", "Al", "Al", "Al", "Al", "F", "F", "F", "F", "F", "F", "F", "F", "F", "F", "F", "F", "Al", "Al", "Al", "Al", "F", "F", "F", "F", "F", "F", "F", "F", "F", "F", "F", "F", "Al", "Al", "Al", "Al", "F", "F", "F", "F", "F", "F", "F", "F", "F", "F", "F", "F", "Al", "Al", "Al", "Al", "F", "F", "F", "F", "F", "F", "Al", "Al", "Al", "Al", "Al", "Al", "Al", "Al", "Al", "Al", "Al", "Al", "Sc", "Sc", "Sc", "Sc", "Al", "Al", "Al", "Al", "Al", "Al", "Al", "Al", "Al", "Al", "Al", "Al", "Sc", "Sc", "Sc", "Sc", "Al", "Al", "Al", "Al", "Al", "Al", "Al", "Al", "Al", "Al", "Al", "Al", "Sc", "Sc", "Sc", "Sc", "Al", "Al", "Al", "Al", "Al", "Al", "Al", "Al", "Al", "Al", "Al", "Al", "Sc", "Sc", "Sc", "Sc"], "positions_angstrom": [[-9.545, -3.097, 5.5], [-11.268, 1.384, 5.5], [-5.054, 2.615, 5.503], [-6.777, 7.097, 5.503], [-7.877, 0.176, 6.797], [-9.6, 4.658, 6.797], [-4.026, -1.445, 6.904], [-5.748, 3.037, 6.904], [-13.231, 5.096, 6.903], [-11.508, 0.614, 6.903], [-1.625, 1.316, 6.797], [-3.348, 5.798, 6.797], [-11.884, -1.04, 6.922], [-13.607, 3.442, 6.922], [-5.413, -0.468, 6.921], [-7.136, 4.014, 6.921], [-6.192, 1.727, 7.905], [-7.915, 6.209, 7.905], [-10.993, -3.19, 7.902], [-12.716, 1.292, 7.902], [-3.051, -0.632, 8.058], [-4.774, 3.85, 8.058], [-0.953, 2.166, 8.077], [-2.676, 6.648, 8.077], [-6.809, -0.006, 8.078], [-8.532, 4.475, 8.078], [-10.241, 0.665, 8.059], [-11.964, 5.147, 8.059], [-7.124, -1.751, 8.369], [-8.847, 2.731, 8.369], [-2.355, 3.25, 8.37], [-4.078, 7.732, 8.37], [-1.512, 0.986, 9.309], [-3.235, 5.468, 9.309], [-8.015, 0.495, 9.309], [-9.738, 4.977, 9.309], [-11.724, -1.414, 9.477], [-13.446, 3.068, 9.477], [-7.773, -2.988, 9.477], [-9.496, 1.494, 9.477], [-1.943, -0.747, 9.477], [-3.666, 3.735, 9.477], [-5.545, -0.08, 9.477], [-7.268, 4.402, 9.477], [-4.12, 2.014, 9.749], [-5.842, 6.496, 9.749], [-9.263, -2.014, 9.749], [-10.985, 2.468, 9.749], [-10.165, 0.239, 10.598], [-11.865, 4.695, 10.594], [-3.27, -0.243, 10.598], [-5.008, 4.242, 10.584], [-6.995, -2.124, 10.851], [-8.704, 2.336, 10.866], [-4.758, 0.736, 10.862], [-6.499, 5.235, 10.825], [-10.601, -1.483, 10.868], [-12.32, 2.96, 10.853], [-2.553, 3.616, 10.897], [-4.209, 8.13, 10.848], [-10.942, -3.215, 11.228], [-12.835, 1.255, 11.244], [-6.199, 1.758, 11.205], [-7.956, 6.255, 11.15], [-5.384, -0.508, 12.008], [-7.116, 3.998, 11.962], [-11.933, -0.99, 11.99], [-13.592, 3.478, 11.994], [-3.979, 1.442, 12.379], [-5.736, 6.14, 12.186], [-11.601, -4.531, 12.245], [-13.44, -0.079, 12.309], [-9.282, 6.76, 12.23], [-7.559, 2.293, 12.255], [-9.566, -1.485, 12.392], [-11.245, 2.887, 12.336], [-7.99, 0.561, 12.533], [-9.686, 5.026, 12.425], [-1.388, 0.958, 12.509], [-3.413, 5.18, 12.688], [-2.4, 3.041, 13.35], [-4.056, 7.566, 13.233], [-7.237, -1.714, 13.244], [-8.965, 2.829, 13.274], [-10.941, -4.009, 13.864], [-12.788, 0.618, 13.809], [-8.642, -0.654, 13.657], [-10.414, 3.878, 13.54], [-2.724, 1.279, 13.629], [-4.704, 5.967, 13.599], [-6.633, 2.257, 13.781], [-8.375, 6.649, 13.828], [-2.919, -0.484, 13.879], [-5.98, 4.799, 14.16], [-9.943, 0.56, 14.097], [-11.762, 5.0, 13.836], [-21.274, 9.742, 16.019], [-16.677, 6.35, 16.082], [-27.095, 7.429, 16.104], [-22.468, 4.072, 16.058], [-18.718, 10.713, 16.069], [-25.668, 2.864, 16.09], [-24.505, 8.447, 16.07], [-19.864, 5.126, 16.116], [-19.065, 7.932, 16.123], [-14.462, 4.686, 15.728], [-24.961, 5.675, 15.89], [-20.227, 2.362, 15.706], [-17.423, 3.637, 15.966], [-16.272, 9.188, 15.877], [-23.249, 1.316, 15.865], [-22.027, 6.906, 15.855], [-19.147, 3.63, 18.326], [-17.944, 9.232, 18.341], [-24.965, 1.405, 18.302], [-23.771, 6.995, 18.307], [-16.191, 4.792, 18.322], [-26.704, 5.879, 18.325], [-22.031, 2.523, 18.289], [-20.83, 8.123, 18.297], [-16.811, 1.995, 18.346], [-15.621, 7.594, 18.35], [-22.645, -0.259, 18.314], [-21.469, 5.347, 18.338], [-18.527, 6.413, 18.416], [-13.916, 3.08, 18.28], [-24.37, 4.204, 18.351], [-19.706, 0.834, 18.278], [-15.628, 3.211, 20.688], [-26.095, 4.331, 20.688], [-21.457, 0.97, 20.688], [-20.265, 6.572, 20.688], [-18.542, 2.09, 20.688], [-17.35, 7.693, 20.688], [-24.372, -0.15, 20.688], [-23.18, 5.452, 20.688], [-17.946, 4.892, 20.688], [-16.754, 10.494, 20.688], [-23.776, 2.651, 20.688], [-22.584, 8.253, 20.688], [-19.669, 9.373, 20.688], [-15.031, 6.012, 20.688], [-25.499, 7.132, 20.688], [-20.861, 3.771, 20.688], [-21.414, 9.56, 23.044], [-16.776, 6.199, 23.044], [-27.244, 7.319, 23.044], [-22.606, 3.958, 23.044], [-18.499, 10.681, 23.044], [-25.521, 2.837, 23.044], [-24.329, 8.44, 23.044], [-19.691, 5.078, 23.044], [-19.095, 7.88, 23.044], [-14.457, 4.518, 23.044], [-24.925, 5.639, 23.044], [-20.287, 2.277, 23.044], [-17.372, 3.398, 23.044], [-16.18, 9.0, 23.044], [-23.202, 1.157, 23.044], [-22.01, 6.759, 23.044]]}, "structure_relaxed_by_DFT": {"cell_angstrom": [[-3.446, 8.964, 0.0], [-11.66, -4.482, 0.0], [0.0, 0.0, 28.544]], "elements": ["F", "F", "F", "F", "F", "F", "Al", "Al", "Al", "Al", "F", "F", "F", "F", "F", "F", "F", "F", "F", "F", "F", "F", "Al", "Al", "Al", "Al", "F", "F", "F", "F", "F", "F", "F", "F", "F", "F", "F", "F", "Al", "Al", "Al", "Al", "F", "F", "F", "F", "F", "F", "F", "F", "F", "F", "F", "F", "Al", "Al", "Al", "Al", "F", "F", "F", "F", "F", "F", "F", "F", "F", "F", "F", "F", "Al", "Al", "Al", "Al", "F", "F", "F", "F", "F", "F", "F", "F", "F", "F", "F", "F", "Al", "Al", "Al", "Al", "F", "F", "F", "F", "F", "F", "Al", "Al", "Al", "Al", "Al", "Al", "Al", "Al", "Al", "Al", "Al", "Al", "Sc", "Sc", "Sc", "Sc", "Al", "Al", "Al", "Al", "Al", "Al", "Al", "Al", "Al", "Al", "Al", "Al", "Sc", "Sc", "Sc", "Sc", "Al", "Al", "Al", "Al", "Al", "Al", "Al", "Al", "Al", "Al", "Al", "Al", "Sc", "Sc", "Sc", "Sc", "Al", "Al", "Al", "Al", "Al", "Al", "Al", "Al", "Al", "Al", "Al", "Al", "Sc", "Sc", "Sc", "Sc"], "positions_angstrom": [[-9.545, -3.097, 5.5], [-11.268, 1.384, 5.5], [-5.054, 2.615, 5.503], [-6.777, 7.097, 5.503], [-7.877, 0.176, 6.797], [-9.6, 4.658, 6.797], [-4.026, -1.445, 6.904], [-5.748, 3.037, 6.904], [-13.231, 5.096, 6.903], [-11.508, 0.614, 6.903], [-1.625, 1.316, 6.797], [-3.348, 5.798, 6.797], [-11.884, -1.04, 6.922], [-13.607, 3.442, 6.922], [-5.413, -0.468, 6.921], [-7.136, 4.014, 6.921], [-6.192, 1.727, 7.905], [-7.915, 6.209, 7.905], [-10.993, -3.19, 7.902], [-12.716, 1.292, 7.902], [-3.051, -0.632, 8.058], [-4.774, 3.85, 8.058], [-0.953, 2.166, 8.077], [-2.676, 6.648, 8.077], [-6.809, -0.006, 8.078], [-8.532, 4.475, 8.078], [-10.241, 0.665, 8.059], [-11.964, 5.147, 8.059], [-7.124, -1.751, 8.369], [-8.847, 2.731, 8.369], [-2.355, 3.25, 8.37], [-4.078, 7.732, 8.37], [-1.512, 0.986, 9.309], [-3.235, 5.468, 9.309], [-8.015, 0.495, 9.309], [-9.738, 4.977, 9.309], [-11.724, -1.414, 9.477], [-13.446, 3.068, 9.477], [-7.773, -2.988, 9.477], [-9.496, 1.494, 9.477], [-1.943, -0.747, 9.477], [-3.666, 3.735, 9.477], [-5.545, -0.08, 9.477], [-7.268, 4.402, 9.477], [-4.12, 2.014, 9.749], [-5.842, 6.496, 9.749], [-9.263, -2.014, 9.749], [-10.985, 2.468, 9.749], [-10.17, 0.236, 10.572], [-11.866, 4.692, 10.57], [-3.278, -0.249, 10.57], [-5.012, 4.236, 10.561], [-6.975, -2.136, 10.822], [-8.694, 2.328, 10.843], [-4.759, 0.732, 10.884], [-6.495, 5.23, 10.847], [-10.602, -1.483, 10.886], [-12.32, 2.96, 10.875], [-2.542, 3.627, 10.863], [-4.206, 8.14, 10.822], [-10.958, -3.21, 11.223], [-12.84, 1.26, 11.247], [-6.2, 1.753, 11.197], [-7.951, 6.242, 11.155], [-5.394, -0.532, 11.981], [-7.113, 3.98, 11.949], [-11.939, -0.984, 11.969], [-13.6, 3.501, 11.971], [-3.971, 1.403, 12.369], [-5.705, 6.102, 12.185], [-11.622, -4.528, 12.248], [-13.451, -0.094, 12.312], [-9.293, 6.739, 12.234], [-7.568, 2.278, 12.26], [-9.557, -1.471, 12.36], [-11.244, 2.906, 12.327], [-7.981, 0.548, 12.506], [-9.698, 5.01, 12.415], [-1.412, 0.94, 12.496], [-3.406, 5.175, 12.655], [-2.419, 3.012, 13.29], [-4.054, 7.551, 13.192], [-7.255, -1.734, 13.2], [-8.977, 2.819, 13.243], [-10.955, -4.004, 13.847], [-12.785, 0.589, 13.8], [-8.633, -0.659, 13.665], [-10.41, 3.874, 13.582], [-2.727, 1.255, 13.669], [-4.67, 5.955, 13.63], [-6.634, 2.263, 13.764], [-8.385, 6.652, 13.811], [-2.906, -0.518, 13.869], [-6.002, 4.841, 14.184], [-9.939, 0.553, 14.048], [-11.768, 4.986, 13.823], [-21.273, 9.719, 16.03], [-16.709, 6.343, 16.093], [-27.066, 7.399, 16.108], [-22.528, 4.054, 16.062], [-18.73, 10.698, 16.072], [-25.642, 2.868, 16.104], [-24.49, 8.434, 16.064], [-19.834, 5.157, 16.121], [-19.049, 7.884, 16.093], [-14.488, 4.672, 15.689], [-24.932, 5.643, 15.851], [-20.283, 2.346, 15.669], [-17.441, 3.626, 15.941], [-16.252, 9.178, 15.854], [-23.256, 1.281, 15.831], [-22.041, 6.855, 15.821], [-19.146, 3.661, 18.335], [-17.969, 9.253, 18.344], [-24.95, 1.424, 18.322], [-23.784, 7.019, 18.318], [-16.204, 4.81, 18.332], [-26.701, 5.903, 18.342], [-22.06, 2.531, 18.304], [-20.824, 8.148, 18.292], [-16.834, 2.004, 18.334], [-15.613, 7.615, 18.361], [-22.64, -0.25, 18.3], [-21.475, 5.364, 18.341], [-18.519, 6.443, 18.436], [-13.921, 3.105, 18.238], [-24.384, 4.226, 18.357], [-19.704, 0.864, 18.249], [-15.634, 3.251, 20.68], [-26.102, 4.372, 20.68], [-21.464, 1.01, 20.68], [-20.272, 6.612, 20.68], [-18.549, 2.131, 20.68], [-17.357, 7.733, 20.68], [-24.379, -0.11, 20.68], [-23.187, 5.492, 20.68], [-17.953, 4.932, 20.68], [-16.761, 10.534, 20.68], [-23.783, 2.691, 20.68], [-22.591, 8.293, 20.68], [-19.676, 9.414, 20.68], [-15.038, 6.052, 20.68], [-25.506, 7.173, 20.68], [-20.868, 3.811, 20.68], [-21.421, 9.6, 23.036], [-16.783, 6.239, 23.036], [-27.25, 7.359, 23.036], [-22.613, 3.998, 23.036], [-18.506, 10.721, 23.036], [-25.528, 2.878, 23.036], [-24.336, 8.48, 23.036], [-19.698, 5.118, 23.036], [-19.102, 7.92, 23.036], [-14.464, 4.558, 23.036], [-24.932, 5.679, 23.036], [-20.294, 2.317, 23.036], [-17.379, 3.438, 23.036], [-16.187, 9.04, 23.036], [-23.209, 1.197, 23.036], [-22.017, 6.799, 23.036]]}, "run_times": ["search of a film's placings with PET-MAD (160 atoms): 155 s on 16 vCPUs (AMD EPYC).", "r²SCAN+rVV10 relaxation of a slab, 5 runs (64 to 160 atoms): 66 to 807 s each on 16 vCPUs (AMD EPYC).", "r²SCAN+rVV10 levels of a slab (160 atoms): 72 s on 16 vCPUs (AMD EPYC)."]}